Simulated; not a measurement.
{"property": "XPS core-level shifts at a defect", "host": "Hf₀.₅Zr₀.₅O₂ in hafnia's polar orthorhombic form, with Hf and Zr in alternate (001) planes", "formula": "HfZrO4", "space_group": "Pc", "defect": "C on a site of O next to F on a site of O", "symbol": "C_O–F_O(+1)", "charge": 1, "series": ["Core-level shifts of C in Hf₀.₅Zr₀.₅O₂ in hafnia's polar orthorhombic form, with Hf and Zr in alternate (001) planes", "Core-level shifts of F in Hf₀.₅Zr₀.₅O₂ in hafnia's polar orthorhombic form, with Hf and Zr in alternate (001) planes", "Core-level shifts of the host's atoms around a guest on a site of O next to F on a site of O in Hf₀.₅Zr₀.₅O₂ in hafnia's polar orthorhombic form, with Hf and Zr in alternate (001) planes"], "method": "Every value is calculated by DFT, and not measured, in the plane-wave PAW program VASP 6.6.1. The cell has 144 sites, on a lattice from r²SCAN in our DFT code, with one mean-value k-point, a cutoff of 410 eV and the PAW files C, F, Hf_sv_GW, O and Zr_sv. The start is the lowest state of this charge in an earlier search of many sites, shapes and spins, in r²SCAN and HSE06. Its relaxation is in the meta-GGA r²SCAN, as a closed shell. That state's bonds, charges and core levels are used to choose at most three atoms, within 5.5 Å of the defect. On that structure, r²SCAN, the screened hybrid HSE06 and the GGA PBEsol give each one's binding energy as the difference of two total energies (ΔSCF), without and with a whole core hole. Its electron leaves the cell, the valence electrons relax, and the atoms and the other core electrons are held. The hole has no spin, and there is no spin–orbit coupling. Such an energy holds a constant of the PAW file, so only its shift is given, from a reference in the same supercell. Our own code aligns each cell with the perfect one by its far atoms' core levels, and takes out the potential of a charged defect's images, as Kumagai and Oba's point charges (Phys. Rev. B 89, 195205) in the crystal's calculated static permittivity. Bader charges are from critic2, with the smooth valence density summed in the whole density's basins, so they can differ from all-electron ones. The warm-ups start from neutral atoms' density, which in a charged cell draws a harmless warning from VASP's mixer (BRMIX).", "definitions": "A positive shift is to a higher binding energy. It's that between two peaks of one sample, with one Fermi level, in the limit of few defects. A defect that moves the Fermi level also moves all the peaks together, which isn't counted. A charged defect's own potential is counted, with no screening by free carriers or by a nearby defect of the other sign. The initial-state part is from the Kohn–Sham core level in the ground state, and the screening part is the rest, which is negative where the electrons screen the hole better than at the reference. The final state is the one that an SCF with a closed shell reached, and there are no satellites, widths or intensities. Few atoms lie beside a dilute defect, so a shift doesn't show that its peak could be seen. A small v is a vacancy.", "lab_check": "This method missed its lab check, whose mark was a mean miss of 25%. On 36 shifts of a host's atom with one or two known bonds changed, r²SCAN's mean miss was 0.63 eV, or 56% of the measured shifts' mean size (59% in HSE06 and 52% in PBEsol). Of the 34 that were measured at 0.3 eV or more, it gave 33 the right sign and 1 almost no shift, but it gave the smaller shift of Si–H in silicon the wrong sign. All are lines of O, C, Si, Ge or As, so no metal's line was checked, and none was measured at a lone defect in a bulk crystal. They are of the same bond at a surface, at an interface or in a film, where its strain, screening and charge differ. Our shift was too large in 13 of the 14 where our defect was charged (mostly O–H), and too small in 15 of the 22 where it was neutral. On 6 shifts between two forms of a guest, mostly in heavily doped or implanted samples, r²SCAN's mean miss was 2.55 eV (89%), with every sign right. Most of that miss is from two shifts in SiO₂ between forms of opposite charge, which it made about 2.5 times too large.", "known_error": "In our tests in r²SCAN, a cell about twice as large moved 35 shifts at 16 charged defects by a mean 0.02 eV (1.5% of their mean size) and at most 0.08, and 12 shifts at 6 neutral ones by a mean 0.04 eV (6%) and at most 0.15, at a deep defect in silicon. A cutoff of 600 eV with harder PAW files for the light elements moved 20 shifts by a mean 0.01 eV (0.7%). Like atoms' core levels in the perfect cells differ by up to 0.04 eV, and mostly by under 0.01, so a shift of under 0.1 eV means little. Searching 61 defects again, with three times the random moves, found a lower state at 7 of their 183 stable charges (4%).", "lines": [{"line": "C 1s", "atom": "C1", "which": "the defect's own C", "neighbours_in_r²SCAN": "1 O at 1.60 Å, 2 Zr at 2.15 to 2.17 Å and 2 Hf at 2.28 to 2.77 Å", "Bader_charge_in_r²SCAN_e": -1.02, "against": "the line of C_O(-2) in the same crystal", "shift_eV": {"r²SCAN": 2.75, "HSE06": 2.82, "PBEsol": 2.59}, "agreement_between_methods": "The three methods agree on the sign. They span 0.23 eV, or 8% of their mean size.", "parts_in_r²SCAN_eV": {"initial_state": 2.51, "screening": 0.24}, "alignment_and_images_included_in_r²SCAN_eV": 0.41, "reference_sites_in_r²SCAN": [{"neighbours": "2 Hf at 2.09 to 2.15 Å, 2 Zr at 2.10 to 2.13 Å and 3 O at 2.63 to 2.64 Å", "Bader_charge_e": -1.77}]}, {"line": "F 1s", "atom": "F2", "which": "the defect's own F", "neighbours_in_r²SCAN": "2 Hf at 2.14 to 2.21 Å, 1 Zr at 2.46 Å and 4 O at 2.53 to 2.75 Å", "Bader_charge_in_r²SCAN_e": -0.81, "against": "the line of F_O(+1) in the same crystal", "shift_eV": {"r²SCAN": -0.3, "HSE06": -0.32, "PBEsol": -0.28}, "agreement_between_methods": "The three methods agree on the sign. They span 0.04 eV, or 13% of their mean size.", "parts_in_r²SCAN_eV": {"initial_state": -0.25, "screening": -0.05}, "alignment_and_images_included_in_r²SCAN_eV": 0.01, "reference_sites_in_r²SCAN": [{"neighbours": "2 Hf at 2.14 to 2.28 Å, 1 Zr at 2.32 Å and 5 O at 2.49 to 2.73 Å", "Bader_charge_e": -0.81}]}, {"line": "Zr 3d", "atom": "Zr5", "which": "the Zr whose bonds the defect changes most, or one of several such, which is on or near a site of its own, 2.2 Å from the nearest part of the defect", "neighbours_in_r²SCAN": "5 O at 2.06 to 2.14 Å, 1 C at 2.15 Å and 1 F at 2.46 Å", "Bader_charge_in_r²SCAN_e": 2.51, "against": "the line of Zr in the perfect crystal", "shift_eV": {"r²SCAN": -0.7, "HSE06": -0.77, "PBEsol": -0.61}, "agreement_between_methods": "The three methods agree on the sign. They span 0.16 eV, or 23% of their mean size.", "parts_in_r²SCAN_eV": {"initial_state": -0.48, "screening": -0.22}, "alignment_and_images_included_in_r²SCAN_eV": 0.15, "reference_sites_in_r²SCAN": [{"neighbours": "7 O at 2.04 to 2.26 Å", "Bader_charge_e": 2.67}]}], "structure_in_r²SCAN": {"shape": "One C lies 0.55 Å from a 3-fold site of O, with 1 O at 1.60 Å, 2 Zr at 2.15 to 2.17 Å and 2 Hf at 2.28 to 2.77 Å. One F lies on a 3-fold site of O, with 2 Hf at 2.14 to 2.21 Å, 1 Zr at 2.46 Å and 4 O at 2.53 to 2.75 Å. Those two atoms are 2.93 Å apart. Of the host's other atoms, these have drawn apart: Zr–O from 2.16 to 2.85 Å. The site of O that holds C is of kind 4 of 4, which has 2 Zr at 2.04 to 2.16 Å and 1 Hf at 2.13 Å in the perfect crystal. The site of O that holds F is of kind 3 of 4, which has 2 Hf at 2.04 to 2.13 Å and 1 Zr at 2.17 Å in the perfect crystal.", "largest_force_eV_per_Å": 0.03, "triplet_above_the_closed_shell_at_this_structure_and_k_point_eV": 2.36, "nearest_and_most_shifted_atoms": {"columns": "atom, x, y and z (Å from the defect's middle), Bader charge (e), and initial-state shift (eV; C 1s, F 1s, Hf 4f, O 1s and Zr 3d) from its own site in the perfect crystal, or for one of the defect's own atoms from its reference", "rows": ["C1 -0.398 0.133 -1.402 -1.02 +2.51", "F2 0.398 -0.133 1.402 -0.81 -0.25", "O3 1.153 0.507 -1.400 -1.16 +1.41", "Hf4 1.292 1.721 1.984 +2.67 +0.42", "Zr5 0.912 -1.396 -0.642 +2.51 -0.48", "Zr6 -1.712 1.658 -0.596 +2.54 -0.47", "Hf7 -1.487 -1.138 1.979 +2.66 +0.33", "Hf8 -1.304 -1.049 -3.127 +2.57 -0.05", "O9 -0.373 -2.436 0.694 -1.34 +0.45", "O10 2.871 0.567 1.153 -1.33 +0.33", "O11 -0.888 -0.109 3.732 -1.31 +0.13", "O12 -0.129 2.759 -1.893 -1.32 +0.01", "O13 0.316 -0.044 -4.031 -1.30 +0.07", "O14 -2.253 0.577 1.233 -1.33 +0.20", "Hf15 1.121 1.623 -3.182 +2.65 +0.02", "O16 -0.185 -2.611 -1.904 -1.33 +0.28", "O17 2.479 -2.123 -1.896 -1.34 +0.34", "O18 2.499 2.974 3.200 -1.33 +0.34", "O19 4.919 2.617 0.700 -1.32 +0.34"]}, "references": {"C_O(-2)": "One C lies on a 4-fold site of O, with 2 Hf at 2.09 to 2.15 Å, 2 Zr at 2.10 to 2.13 Å and 3 O at 2.63 to 2.64 Å. The site of O that holds C is of kind 1 of 4, which has 2 Hf at 2.12 to 2.24 Å and 2 Zr at 2.15 to 2.26 Å in the perfect crystal.", "F_O(+1)": "One F lies on a 3-fold site of O, with 2 Hf at 2.14 to 2.28 Å, 1 Zr at 2.32 Å and 5 O at 2.49 to 2.73 Å. The site of O that holds F is of kind 3 of 4, which has 2 Hf at 2.04 to 2.13 Å and 1 Zr at 2.17 Å in the perfect crystal."}, "primitive_cell_Å": ["0.0000 5.0511 0.0000", "-0.0077 0.0000 5.0781", "5.2654 0.0000 -0.0080"], "supercell_matrix": [[-2, 1, -1], [1, -2, -1], [-1, -2, 1]], "nearest_image_Å": 12.5}, "run_times": ["r²SCAN relaxation in VASP, with core levels and a triplet's single point, 3 runs (144 atoms): 876 to 1,766 s each on 16 vCPUs (AMD EPYC).", "r²SCAN relaxation of the perfect cell in VASP, with core levels (144 atoms): 748 s on 16 vCPUs (AMD EPYC).", "r²SCAN single point in VASP, and its Bader charges in critic2, 4 runs (144 atoms): 203 to 341 s each on 16 vCPUs (AMD EPYC, Intel Xeon).", "r²SCAN single points without a core hole and with each, in VASP, from a semilocal warm-up, 5 runs (144 atoms): 449 to 1,424 s each on 16 vCPUs (AMD EPYC, Intel Xeon).", "HSE06 single point without a core hole, in VASP, from a semilocal warm-up, 4 runs (144 atoms): 1,034 to 1,379 s each on 16 vCPUs (AMD EPYC, Intel Xeon).", "HSE06 single point with a core hole, in VASP, from a semilocal warm-up, 10 runs (144 atoms): 953 to 1,742 s each on 16 vCPUs (AMD EPYC, Intel Xeon).", "PBEsol single points without a core hole and with each, in VASP, from a semilocal warm-up, 5 runs (144 atoms): 162 to 577 s each on 16 vCPUs (AMD EPYC, Intel Xeon).", "PBEsol single point without a core hole, in VASP, from a semilocal warm-up (144 atoms): 122 s on 16 vCPUs (AMD EPYC)."]}